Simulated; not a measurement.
{"formula": "Tl2TeO3", "space_group": "Pban", "property": "spin–orbit splittings at the band edges", "method": {"name": "r²SCAN with spin–orbit coupling", "program": "dft", "known_error": "In our tests on 11 semiconductors with no atom heavier than tellurium, r²SCAN's split-off energies were typically 5% under the measured ones (in Carrier and Wei, arXiv:cond-mat/0403409), while its gaps are usually too narrow, and its spin splittings have had only one test against measurement (Sakano et al., arXiv:1205.3005)."}, "notes": ["The bands, and so the gap, were made self-consistent with spin–orbit coupling, with no atom moved.", "The crystal has an inversion, which with time reversal keeps every level twofold, so no band's spins are split.", "Coordinates of k are in the reciprocal axes of the conventional cell.", "The remaining notes are on the crystal's structure and ground state.", "The gap in r²SCAN+rVV10 is typically 20 to 30% too narrow, by our tests."], "structure": {"origin_choice": 2, "cell": {"a": 10.94, "b": 16.508, "c": 5.194}, "sites": [["Tl", "8m", 0.1227, 0.167, 0.2473], ["Tl", "8m", 0.1352, 0.0052, 0.7619], ["Te", "8m", 0.1149, 0.6645, 0.7595], ["O", "8m", 0.0522, 0.1893, 0.7198], ["O", "8m", 0.1035, 0.5535, 0.6847], ["O", "8m", 0.1107, 0.656, 0.1216]], "relaxed_in": "r²SCAN+rVV10", "starting_structure": "a measured one from the Crystallography Open Database"}, "values": {"r²SCAN_gap_without_the_coupling_eV": 1.99, "r²SCAN_gap_with_the_coupling_eV": 1.9, "valence_top_at": "zone-boundary point k = (0, 0, 0.5)", "conduction_bottom_at": "zone-boundary point k = (0, 0, 0.5)", "valence_spin_splitting_meV": 0, "valence_spin_splitting_coefficient_α_eV_Å": 0, "conduction_spin_splitting_meV": 0, "conduction_spin_splitting_coefficient_α_eV_Å": 0}, "ground_state": {"method": "r²SCAN+rVV10", "program": "dft", "energy_above_hull_meV_per_atom": 0, "magnetic_order": "none"}, "notes_on_the_results": {"notes": ["Without the coupling, neither edge is a threefold level that lies clear of the other bands, so no split-off energy is given."]}, "run_times": {"this_property": ["r²SCAN single point (48 atoms, 12 k-points): 34 s on 4 vCPUs (Intel Xeon).", "r²SCAN single point (48 atoms, 48 k-points): 35 s on 16 vCPUs (Intel Xeon).", "r²SCAN single point with band energies, 2 runs (48 atoms, 12 k-points): 15 s (bands at 13 k-points) and 59 s (bands at 39 k-points) on 16 vCPUs.", "r²SCAN+SOC single point with band energies (48 atoms, 12 k-points, with a search for the band edges over many further k-points): 2.1 min on 16 vCPUs (AMD EPYC).", "Together these used 65 vCPU-minutes."]}}